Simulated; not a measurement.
{"formula": "W3Pt11", "space_group": "Amm2", "property": "Bader charges", "method": {"name": "r²SCAN, with Bader's analysis of the density", "program": "our DFT code", "known_error": "In our tests on over 100 crystals, our DFT code's and VASP's mean charges of an element differed by 0.01 e in the median, and by about 0.3 e at most, in perchlorates, where our DFT code's match a calculation with all the electrons."}, "notes": ["Sites are numbered by element in the order of the structure's list, and are given only where an element's atoms differ by 0.05 e or more.", "A Bader charge is not an oxidation state: in a salt it's usually smaller, and in an alloy it also counts how the atoms share the space.", "Our own script averages the atoms' charges, and gives any maximum of the density on a bond between two like atoms of a non-metal or metalloid to those atoms.", "Electrons between the atoms, as in an electride, count as an atom's unless the density has a maximum there.", "The values leave out spin–orbit coupling."], "values": {"mean_charges_e": {"W": 1.44, "Pt": -0.39}, "charges_of_unlike_sites_e": {"Pt1": -0.48, "Pt2": -0.45, "Pt3": -0.38, "Pt4": -0.25, "Pt5": -0.47, "Pt6": -0.38}, "mean_basin_volumes_Å3": {"W": 12.5, "Pt": 16.0}}, "structure": {"cell": {"a": 4.57, "b": 19.346, "c": 4.826}, "sites": [["W", "2a", 0, 0, 0], ["W", "4e", 0.5, 0.1445, 0.3309], ["Pt", "2b", 0.5, 0, 0.3121], ["Pt", "4d", 0, 0.0705, 0.4996], ["Pt", "4d", 0, 0.141, 0.0122], ["Pt", "4d", 0, 0.2119, 0.4995], ["Pt", "4e", 0.5, 0.071, 0.8288], ["Pt", "4e", 0.5, 0.2148, 0.8289]], "relaxed_in": "r²SCAN", "starting_structure": "a calculated one from the Open Quantum Materials Database"}, "ground_state": {"method": "r²SCAN", "program": "our DFT code", "energy_above_hull_meV_per_atom": 27, "magnetic_order": "none"}, "run_times": {"this_property": ["Our DFT code, r²SCAN single point with Bader charges (14 atoms, 432 k-points): 26 s on 16 vCPUs (AMD EPYC)."]}}